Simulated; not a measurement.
{"formula": "PbGd2I2", "space_group": "P-3m1", "property": "band gap", "method": {"name": "HSE06, without phonons or spin–orbit coupling", "program": "dft", "known_error": "In our tests on ten halides of Tl or Pb, HSE06 without spin–orbit coupling missed the measured gap by 0.3 eV on average, either way."}, "notes": ["Spin–orbit coupling, which is left out, may narrow or close this gap.", "In our tests on 186 insulators with lead, it took 0.3 eV off the gap in the median, and up to 1.4.", "HSE06 with spin–orbit coupling isn't set up here for magnets.", "The remaining notes are on the crystal's structure and ground state.", "r²SCAN+rVV10 can choose the wrong magnetic order, or give one to a crystal that really has none."], "structure": {"cell": {"a": 4.425, "c": 10.723}, "sites": [["Pb", "1a", 0, 0, 0], ["Gd", "2d", "1/3", "2/3", 0.1612], ["I", "2d", "1/3", "2/3", 0.6595]], "relaxed_in": "r²SCAN+rVV10", "starting_structure": "a calculated one from the Alexandria database"}, "values": {"band_gap_eV": 0.29, "gap_type": "indirect", "valence_top_at": "Γ", "conduction_bottom_at": "M", "least_direct_gap_eV": 0.79, "least_direct_gap_at": "M", "band_gap_with_spin_orbit_eV": null}, "ground_state": {"method": "r²SCAN+rVV10", "program": "dft", "energy_above_hull_meV_per_atom": 0, "band_gap_eV": 0.2, "band_gap_with_spin_orbit_eV": 0.0, "magnetic_order": "antiferromagnetic"}, "run_times": {"this_property": ["HSE06 single point with band energies, 3 runs (5 atoms, 50 k-points, spin-polarised): from 31 s (bands at 7 k-points) to 41 s (bands at 2 k-points) on 16 vCPUs, summing to 1.8 min.", "PBEsol+U single point, 2 runs (5 atoms, 36 k-points, spin-polarised): 5 to 12 s each on 4 vCPUs.", "PBEsol+U search for the lowest filling of the orbitals (5 atoms, 36 k-points, spin-polarised, light settings): 18 s on 4 vCPUs (Intel Xeon 6975P-C).", "Together these used 31 vCPU-minutes."]}}